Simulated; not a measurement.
{"formula": "Ca3TeO6", "space_group": "R-3", "property": "infrared spectrum", "method": {"name": "r²SCAN, from the harmonic vibrations at Γ and the Born charges", "program": "dft", "known_error": "In our tests of r²SCAN on 200 measured infrared and Raman lines of 41 crystals, half of the frequencies were within 1.6% and nine in ten within 7%, soft ones worst, but no intensity was compared with a measurement."}, "notes": ["By symmetry, the optical modes are 9Ag + 9Eg, seen in Raman spectra alone; and 10Au + 10Eu, seen in infrared spectra alone.", "Only a few kinds of bond are examined in naming a mode's motion, so it may also stretch others.", "The lines are at their harmonic, transverse frequencies. Stability away from Γ wasn't calculated. Intensities are areas, averaged over directions and for a mole of the formula as it's written. A relative one has the largest as 100, and is null where symmetry forbids the line. Brackets give the direction of the field that is absorbed. Only the main shares of the kinetic energy are given.", "The values leave out spin–orbit coupling.", "The remaining notes are on the crystal's structure and ground state.", "The gap in r²SCAN is typically 20 to 30% too narrow, by our tests."], "structure": {"cell": {"a": 9.392, "c": 11.05}, "sites": [["Ca", "18f", 0.0389, 0.2684, 0.2085], ["Te", "3a", 0, 0, 0], ["Te", "3b", 0, 0, 0.5], ["O", "18f", 0.0262, 0.1767, 0.8955], ["O", "18f", 0.0287, 0.1863, 0.4047]], "relaxed_in": "r²SCAN", "starting_structure": "a calculated one from the Open Quantum Materials Database"}, "values": {"infrared_active_lines": 20, "strongest_line_cm-1": 410, "its_intensity_km_per_mol": 1913, "total_intensity_km_per_mol": 6351, "highest_polar_longitudinal_frequency_cm-1": 725, "lines": [{"frequency_cm-1": 129, "symmetry": "Au (∥ c)", "relative_intensity": 0, "raman_active": false, "kinetic_energy": "Te 54%, Ca 24%, O 22%", "motion": "shifts TeO₆ groups"}, {"frequency_cm-1": 135, "symmetry": "Eu (⊥ c)", "relative_intensity": 0, "raman_active": false, "kinetic_energy": "Te 51%, Ca 28%, O 20%", "motion": "shifts TeO₆ groups"}, {"frequency_cm-1": 171, "symmetry": "Eu (⊥ c)", "relative_intensity": 2, "raman_active": false, "kinetic_energy": "Ca 67%, O 19%"}, {"frequency_cm-1": 186, "symmetry": "Eg", "relative_intensity": null, "raman_active": true, "kinetic_energy": "Ca 75%, O 25%"}, {"frequency_cm-1": 191, "symmetry": "Ag", "relative_intensity": null, "raman_active": true, "kinetic_energy": "Ca 83%, O 17%"}, {"frequency_cm-1": 204, "symmetry": "Au (∥ c)", "relative_intensity": 0, "raman_active": false, "kinetic_energy": "Ca 78%"}, {"frequency_cm-1": 207, "symmetry": "Ag", "relative_intensity": null, "raman_active": true, "kinetic_energy": "Ca 83%, O 17%"}, {"frequency_cm-1": 220, "symmetry": "Eg", "relative_intensity": null, "raman_active": true, "kinetic_energy": "O 69%, Ca 31%", "motion": "turns TeO₆ groups"}, {"frequency_cm-1": 226, "symmetry": "Ag", "relative_intensity": null, "raman_active": true, "kinetic_energy": "O 66%, Ca 34%", "motion": "turns TeO₆ groups"}, {"frequency_cm-1": 234, "symmetry": "Eg", "relative_intensity": null, "raman_active": true, "kinetic_energy": "O 66%, Ca 34%", "motion": "turns TeO₆ groups"}, {"frequency_cm-1": 239, "symmetry": "Au (∥ c)", "relative_intensity": 11, "raman_active": false, "kinetic_energy": "Ca 62%, Te 33%"}, {"frequency_cm-1": 246, "symmetry": "Eu (⊥ c)", "relative_intensity": 23, "raman_active": false, "kinetic_energy": "Ca 68%, O 26%"}, {"frequency_cm-1": 258, "symmetry": "Eg", "relative_intensity": null, "raman_active": true, "kinetic_energy": "Ca 61%, O 39%"}, {"frequency_cm-1": 269, "symmetry": "Eu (⊥ c)", "relative_intensity": 26, "raman_active": false, "kinetic_energy": "Ca 63%, Te 26%"}, {"frequency_cm-1": 275, "symmetry": "Au (∥ c)", "relative_intensity": 12, "raman_active": false, "kinetic_energy": "Ca 77%, O 22%"}, {"frequency_cm-1": 278, "symmetry": "Ag", "relative_intensity": null, "raman_active": true, "kinetic_energy": "O 89%", "motion": "turns TeO₆ groups"}, {"frequency_cm-1": 306, "symmetry": "Eg", "relative_intensity": null, "raman_active": true, "kinetic_energy": "Ca 94%"}, {"frequency_cm-1": 311, "symmetry": "Ag", "relative_intensity": null, "raman_active": true, "kinetic_energy": "Ca 81%, O 19%"}, {"frequency_cm-1": 329, "symmetry": "Eu (⊥ c)", "relative_intensity": 0, "raman_active": false, "kinetic_energy": "O 81%, Ca 17%", "motion": "bends TeO₆ groups"}, {"frequency_cm-1": 338, "symmetry": "Au (∥ c)", "relative_intensity": 0, "raman_active": false, "kinetic_energy": "O 99%", "motion": "bends TeO₆ groups"}, {"frequency_cm-1": 346, "symmetry": "Eu (⊥ c)", "relative_intensity": 0, "raman_active": false, "kinetic_energy": "O 90%", "motion": "bends TeO₆ groups"}, {"frequency_cm-1": 350, "symmetry": "Au (∥ c)", "relative_intensity": 6, "raman_active": false, "kinetic_energy": "O 89%", "motion": "bends TeO₆ groups"}, {"frequency_cm-1": 405, "symmetry": "Au (∥ c)", "relative_intensity": 34, "raman_active": false, "kinetic_energy": "O 69%, Te 23%", "motion": "bends TeO₆ groups"}, {"frequency_cm-1": 410, "symmetry": "Eu (⊥ c)", "relative_intensity": 100, "raman_active": false, "kinetic_energy": "O 69%, Te 26%", "motion": "bends TeO₆ groups"}, {"frequency_cm-1": 418, "symmetry": "Ag", "relative_intensity": null, "raman_active": true, "kinetic_energy": "O 97%", "motion": "bends TeO₆ groups"}, {"frequency_cm-1": 428, "symmetry": "Eg", "relative_intensity": null, "raman_active": true, "kinetic_energy": "O 98%", "motion": "bends TeO₆ groups"}, {"frequency_cm-1": 429, "symmetry": "Ag", "relative_intensity": null, "raman_active": true, "kinetic_energy": "O 98%", "motion": "bends TeO₆ groups"}, {"frequency_cm-1": 458, "symmetry": "Eg", "relative_intensity": null, "raman_active": true, "kinetic_energy": "O 98%", "motion": "bends TeO₆ groups"}, {"frequency_cm-1": 464, "symmetry": "Eu (⊥ c)", "relative_intensity": 1, "raman_active": false, "kinetic_energy": "O 73%, Te 21%", "motion": "bends TeO₆ groups"}, {"frequency_cm-1": 467, "symmetry": "Au (∥ c)", "relative_intensity": 0, "raman_active": false, "kinetic_energy": "O 72%, Te 18%", "motion": "bends TeO₆ groups"}, {"frequency_cm-1": 588, "symmetry": "Au (∥ c)", "relative_intensity": 20, "raman_active": false, "kinetic_energy": "O 87%", "motion": "stretches Te–O antisymmetrically"}, {"frequency_cm-1": 589, "symmetry": "Eg", "relative_intensity": null, "raman_active": true, "kinetic_energy": "O 100%", "motion": "stretches Te–O antisymmetrically"}, {"frequency_cm-1": 619, "symmetry": "Eu (⊥ c)", "relative_intensity": 68, "raman_active": false, "kinetic_energy": "O 92%", "motion": "stretches Te–O antisymmetrically"}, {"frequency_cm-1": 632, "symmetry": "Eu (⊥ c)", "relative_intensity": 5, "raman_active": false, "kinetic_energy": "O 91%", "motion": "stretches Te–O antisymmetrically"}, {"frequency_cm-1": 639, "symmetry": "Eg", "relative_intensity": null, "raman_active": true, "kinetic_energy": "O 99%", "motion": "stretches Te–O antisymmetrically"}, {"frequency_cm-1": 642, "symmetry": "Au (∥ c)", "relative_intensity": 21, "raman_active": false, "kinetic_energy": "O 93%", "motion": "stretches Te–O antisymmetrically"}, {"frequency_cm-1": 704, "symmetry": "Ag", "relative_intensity": null, "raman_active": true, "kinetic_energy": "O 99%", "motion": "stretches Te–O symmetrically"}, {"frequency_cm-1": 716, "symmetry": "Ag", "relative_intensity": null, "raman_active": true, "kinetic_energy": "O 99%", "motion": "stretches Te–O symmetrically"}]}, "ground_state": {"method": "r²SCAN", "program": "dft", "energy_above_hull_meV_per_atom": 0, "magnetic_order": "none"}, "notes_on_the_results": {"notes": ["The Born charges, as means over directions and each element's atoms, are 2.36 for Ca, 4.81 for Te and −1.98 for O. A line's dipole needn't follow from the mean Born charges, since their principal values run from −2.68 to −1.53 for O."]}, "run_times": {"this_property": ["r²SCAN DFPT Γ-point phonons, permittivity and Born charges with their ground state (20 atoms, 32 k-points, further k-points of its own for the field's response): 40 s on 16 vCPUs (Intel Xeon)."]}}